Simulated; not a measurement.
{"material": "amorphous SiO₂/largely crystalline HfO₂ with an oxide layer of 75% Zr and 25% Dy", "family": "dipole layers between amorphous silica and largely crystalline hafnia", "design": {"dopant": "Dy", "codopant": "Zr", "share": 75}, "added_cations_1e14_per_cm2": {"Dy": 1.81, "Zr": 5.44}, "method": "Learned potentials made this structure. NEP89 quenched the two films, and PET-MAD relaxed them, and then, with every mass set to 25 u, melted the middle of the stack at 5000 K, held it at 3200 K for 4.5 ps, cooled it to 1400 K in 9 ps and then to 100 K, and relaxed it. r²SCAN in our DFT code at 500 eV (PAW, Γ point, dipole correction) then relaxed it for up to 12 steps, towards 0.12 eV/Å. Atoms tagged 0 stayed where the potentials put them, and those tagged 2 moved as one body. The undoped stacks' and crystalline oxides' values were calculated beforehand in our DFT code, with the same PAW files. A threshold shift is the vacuum step of a blank, which is the same stack with a layer of HfO₂, less this stack's. The learned potential is poor for open 4f shells, so it melted Y in place of Dy, and only the DFT relaxation tells the two apart. There Dy is trivalent, with its 4f electrons held in the core, so their levels are left out of the gap.", "check_against_measurements": "This method missed its check: for six elements, differences between mean shifts were 0.32 V off, where 0.25 was allowed and predicting no change gives 0.44. That supports a large change's direction, and not its size. The other quantities are unchecked. Measured with Dy alone, in other stacks: about −0.25 V from a 1 nm cap, of which an unknown share reached the interface (Van Elshocht et al., Journal of Vacuum Science and Technology B 27, 209, 2009). No measured shift was compared for Zr.", "limits": "There is no silicon channel, gate metal or fixed charge, and the layer was put at the interface by hand. The potentials have no explicit long-range electrostatics. PET-MAD's energies favour large dipoles more than r²SCAN's do, so it probably exaggerates differences between layers. The slab's free faces can set its gap. The melt's height is fixed by an assumed volume for each oxide, which the added thickness mostly repeats.", "note": "This is one small glass. Its step scatters from glass to glass by 0.6 to 1.2 V, depending on the layer, so only the mean of many is a prediction. A state's shares are as our DFT code divides it among the atoms, and another division would give other shares.", "caution": "Some of these results are doubtful; see the notes after them.", "zero_of_the_shifts": "The blank only adds HfO₂ to HfO₂, which should shift nothing, yet its vacuum step lies 0.26 ± 0.05 V from that of the stack with no layer, for an unknown cause. So the zero of these shifts is unsure by about that much, and those from the blank were mostly more negative than the measured ones. This layer's mean shift is negative from the blank and positive from the stack with no layer, so the calculation doesn't show which way it moves a threshold.", "threshold_shift_of_all_cells_V": {"mean": -0.199, "standard_error": 0.063, "cells": 128, "mean_from_the_stack_with_no_layer": 0.065}, "r2SCAN": {"vacuum_step_hafnia_less_silica_eV": -1.223, "slab_gap_eV": 3.669, "highest_filled_state_shares": {"Si": 0.0, "O": 0.94, "Hf": 0.06, "Zr": 0.0, "Dy": 0.0}, "lowest_empty_state_shares": {"Si": 0.0, "O": 0.43, "Hf": 0.57, "Zr": 0.0, "Dy": 0.0}, "threshold_shift_V": 0.062, "largest_force_left_eV_per_angstrom": 0.09, "dopants": {"Dy": {"effective_coordination_number": 5.27, "oxygen_bond_angstrom": 2.255, "share_of_its_oxygens_on_Si": 0.44, "share_of_its_oxygens_on_Hf": 0.11}, "Zr": {"effective_coordination_number": 5.22, "oxygen_bond_angstrom": 2.075, "share_of_its_oxygens_on_Si": 0.4, "share_of_its_oxygens_on_Hf": 0.52}}, "Si_O_Si_bridges": 41, "oxygens_on_one_Si": 14, "O_O_bonds": 0}, "structure_from_the_learned_potentials": {"cell_angstrom": [10.5, 10.5, 30.0], "elements": "Si Si O O Si O Si O Si Si O O O O O O Si O O Si O O Si O O O O O Si O O O O Si O O Si Si O O Si O Si Si O O Si Si O O O O O O Si O O O O O O O Si O O Si O Si Si O O Si O O O O O O Hf O Hf O O O Hf O O O O O O O Hf O O Hf O O O Hf O Hf Hf Hf Hf O Hf O Hf Hf O Hf O O O O O Hf O O Hf Hf O O Hf Hf O O O O O O O O O Hf Hf O O O Hf O Hf Hf Zr Zr O O O O Dy O O O Zr Zr O O O Dy Zr O Zr O O O O", "tags": "01010000111000011101111001001111111001100001110001010110001110011110111022211112211121111122122211112122122121122121211221212111121112221121111211111111111111111111111", "positions_angstrom": [[4.026, 0.804, 6.375], [8.712, 4.9, 10.556], [7.85, 9.579, 5.529], [7.921, 6.229, 10.014], [6.425, 9.243, 6.286], [7.815, 1.216, 8.743], [9.622, 6.257, 6.204], [5.628, 2.714, 9.022], [4.575, 8.445, 10.706], [3.572, 3.409, 11.978], [9.988, 6.739, 14.016], [0.784, 2.546, 5.684], [5.471, 4.987, 5.735], [0.204, 5.222, 5.504], [9.85, 6.064, 7.823], [5.579, 7.763, 9.611], [7.043, 2.285, 9.789], [2.383, 1.339, 10.081], [6.724, 6.075, 7.796], [6.451, 6.4, 9.346], [10.257, 4.741, 10.04], [4.335, 4.543, 12.925], [8.724, 6.474, 13.08], [9.876, 7.841, 5.857], [8.093, 5.905, 5.694], [1.854, 9.44, 9.142], [2.8, 4.302, 5.623], [1.184, 4.244, 7.697], [9.354, 8.822, 11.213], [6.738, 1.877, 11.322], [2.178, 3.227, 12.77], [3.487, 3.912, 10.42], [9.734, 10.035, 12.182], [4.683, 4.024, 9.322], [5.557, 5.212, 9.973], [3.598, 0.368, 7.908], [8.024, 10.09, 8.652], [1.607, 8.006, 9.829], [2.081, 8.291, 13.788], [4.524, 2.376, 6.219], [1.084, 0.961, 5.987], [5.212, 10.276, 5.902], [9.383, 9.387, 6.099], [9.152, 0.084, 13.622], [8.809, 5.11, 12.163], [4.208, 1.907, 11.838], [1.238, 4.073, 6.085], [2.177, 0.593, 8.697], [4.113, 4.438, 7.876], [2.443, 0.015, 12.415], [6.049, 7.687, 5.888], [3.025, 7.739, 10.72], [2.629, 0.649, 5.506], [8.355, 9.38, 10.057], [6.689, 1.239, 12.855], [6.734, 9.429, 7.889], [9.28, 9.691, 7.704], [1.032, 0.646, 7.575], [7.996, 3.591, 9.942], [1.44, 3.48, 16.406], [1.495, 6.539, 9.087], [10.432, 10.447, 5.406], [4.257, 4.004, 6.318], [4.332, 10.04, 10.57], [8.463, 7.772, 12.089], [0.105, 4.302, 16.92], [5.832, 1.762, 14.154], [0.467, 5.274, 8.717], [3.337, 0.651, 11.28], [0.224, 8.101, 10.702], [0.665, 4.443, 18.506], [6.55, 6.152, 6.202], [5.458, 9.775, 23.783], [7.924, 8.356, 22.44], [2.908, 9.898, 23.896], [3.759, 10.279, 19.533], [0.983, 6.434, 20.154], [1.289, 2.685, 20.246], [4.744, 1.226, 15.87], [10.431, 9.926, 23.939], [9.76, 1.352, 23.586], [6.155, 6.665, 16.475], [0.201, 8.244, 21.927], [4.409, 3.536, 15.566], [9.527, 4.689, 23.453], [2.968, 1.388, 14.965], [1.075, 9.884, 20.136], [6.237, 4.478, 17.948], [6.43, 2.899, 19.861], [0.249, 4.677, 21.902], [3.02, 6.556, 23.823], [7.948, 4.504, 22.269], [5.056, 1.376, 19.459], [0.524, 3.015, 23.732], [8.393, 6.381, 23.914], [6.68, 9.96, 22.213], [8.242, 1.389, 13.342], [6.358, 10.183, 20.12], [5.372, 5.011, 21.741], [1.9, 6.386, 18.214], [5.488, 1.299, 21.977], [4.826, 8.571, 19.716], [4.163, 8.238, 23.334], [1.853, 3.011, 22.207], [7.645, 10.074, 18.518], [2.676, 8.265, 21.92], [1.564, 9.961, 22.289], [8.514, 5.133, 18.592], [4.215, 1.052, 23.587], [10.352, 1.182, 19.728], [3.244, 7.861, 18.807], [9.585, 8.031, 23.491], [0.333, 6.441, 23.795], [5.799, 6.55, 19.678], [2.753, 4.803, 21.979], [8.481, 8.185, 18.375], [5.741, 1.742, 24.594], [2.383, 2.972, 18.552], [9.212, 3.565, 16.727], [8.61, 2.961, 24.295], [6.889, 6.33, 22.396], [9.847, 4.941, 20.09], [7.999, 0.871, 22.865], [8.865, 6.636, 20.694], [4.282, 4.939, 23.488], [5.109, 4.516, 19.66], [5.485, 9.623, 15.183], [5.386, 8.27, 21.671], [8.997, 10.02, 20.11], [3.439, 3.016, 23.657], [0.119, 1.121, 21.876], [0.715, 8.144, 18.266], [6.353, 10.183, 12.563], [5.512, 6.768, 23.77], [2.693, 1.147, 22.065], [1.646, 6.465, 22.225], [7.858, 3.075, 18.301], [9.184, 2.994, 19.895], [5.971, 4.294, 24.274], [1.272, 1.129, 18.203], [2.062, 9.731, 18.077], [3.846, 2.906, 20.075], [10.021, 8.243, 19.883], [6.8, 2.809, 23.355], [2.629, 3.661, 14.7], [1.796, 10.341, 14.341], [6.348, 1.133, 17.747], [1.216, 9.256, 16.05], [8.872, 1.154, 18.21], [3.954, 1.965, 17.742], [3.316, 6.721, 12.887], [3.652, 9.964, 16.792], [2.122, 5.595, 14.406], [10.496, 0.573, 14.367], [1.046, 7.302, 15.205], [6.482, 8.598, 13.71], [3.301, 4.927, 18.635], [4.745, 7.107, 14.51], [5.101, 7.93, 12.14], [5.746, 5.171, 14.857], [7.134, 6.57, 18.171], [2.783, 7.077, 16.49], [4.588, 8.142, 16.343], [5.932, 8.687, 18.028], [0.336, 5.898, 16.642], [7.311, 6.456, 13.884], [8.278, 9.417, 14.349]]}, "structure_after_r2SCAN": {"cell_angstrom": [10.5, 10.5, 30.0], "elements": "Si Si O O Si O Si O Si Si O O O O O O Si O O Si O O Si O O O O O Si O O O O Si O O Si Si O O Si O Si Si O O Si Si O O O O O O Si O O O O O O O Si O O Si O Si Si O O Si O O O O O O Hf O Hf O O O Hf O O O O O O O Hf O O Hf O O O Hf O Hf Hf Hf Hf O Hf O Hf Hf O Hf O O O O O Hf O O Hf Hf O O Hf Hf O O O O O O O O O Hf Hf O O O Hf O Hf Hf Zr Zr O O O O Dy O O O Zr Zr O O O Dy Zr O Zr O O O O", "tags": "01010000111000011101111001001111111001100001110001010110001110011110111022211112211121111122122211112122122121122121211221212111121112221121111211111111111111111111111", "positions_angstrom": [[4.026, 0.804, 6.375], [8.7, 4.859, 10.509], [7.85, 9.579, 5.529], [7.916, 6.198, 9.998], [6.425, 9.243, 6.286], [7.815, 1.216, 8.743], [9.622, 6.257, 6.204], [5.628, 2.714, 9.022], [4.567, 8.388, 10.691], [3.6, 3.276, 11.914], [10.028, 6.604, 13.892], [0.784, 2.546, 5.684], [5.471, 4.987, 5.735], [0.204, 5.222, 5.504], [9.85, 6.064, 7.823], [5.582, 7.744, 9.587], [7.034, 2.262, 9.785], [2.344, 1.274, 10.117], [6.724, 6.075, 7.796], [6.443, 6.378, 9.343], [10.255, 4.72, 10.026], [4.441, 4.389, 12.795], [8.726, 6.386, 13.012], [9.876, 7.841, 5.857], [8.093, 5.905, 5.694], [1.86, 9.414, 9.115], [2.8, 4.302, 5.623], [1.184, 4.244, 7.697], [9.363, 8.78, 11.191], [6.775, 1.836, 11.323], [2.212, 3.105, 12.702], [3.472, 3.82, 10.377], [9.791, 9.934, 12.204], [4.68, 4.008, 9.312], [5.527, 5.208, 9.979], [3.598, 0.368, 7.908], [8.024, 10.09, 8.652], [1.613, 7.984, 9.803], [2.179, 8.057, 13.793], [4.524, 2.376, 6.219], [1.084, 0.961, 5.987], [5.212, 10.276, 5.902], [9.383, 9.387, 6.099], [9.212, -0.011, 13.644], [8.776, 5.019, 12.116], [4.227, 1.776, 11.81], [1.238, 4.073, 6.085], [2.177, 0.593, 8.697], [4.113, 4.438, 7.876], [2.441, -0.154, 12.411], [6.049, 7.687, 5.888], [3.023, 7.686, 10.69], [2.629, 0.649, 5.506], [8.367, 9.383, 10.059], [6.757, 1.113, 12.821], [6.734, 9.429, 7.889], [9.28, 9.691, 7.704], [1.032, 0.646, 7.575], [7.981, 3.567, 9.898], [1.365, 3.102, 16.303], [1.509, 6.518, 9.064], [10.432, 10.447, 5.406], [4.257, 4.004, 6.318], [4.32, 9.974, 10.542], [8.464, 7.711, 12.052], [0.016, 3.932, 16.777], [5.876, 1.565, 14.132], [0.467, 5.274, 8.717], [3.307, 0.54, 11.288], [0.219, 8.052, 10.661], [0.54, 4.051, 18.373], [6.55, 6.152, 6.202], [5.225, 9.361, 23.674], [7.69, 7.942, 22.331], [2.675, 9.484, 23.787], [3.611, 9.869, 19.347], [0.799, 6.024, 20.036], [1.098, 2.31, 20.125], [4.768, 0.886, 15.805], [10.198, 9.512, 23.83], [9.526, 0.938, 23.477], [6.061, 6.264, 16.37], [-0.034, 7.825, 21.816], [4.39, 3.356, 15.474], [9.293, 4.275, 23.344], [3.001, 1.153, 14.882], [0.89, 9.48, 20.036], [6.13, 4.116, 17.892], [6.276, 2.46, 19.704], [0.023, 4.274, 21.8], [2.786, 6.142, 23.715], [7.714, 4.09, 22.16], [4.893, 0.969, 19.329], [0.29, 2.601, 23.624], [8.159, 5.968, 23.805], [6.446, 9.546, 22.104], [8.302, 1.291, 13.329], [6.192, 9.771, 20.001], [5.153, 4.57, 21.637], [1.784, 5.992, 18.141], [5.254, 0.886, 21.868], [4.66, 8.148, 19.61], [3.929, 7.824, 23.225], [1.619, 2.597, 22.098], [7.49, 9.671, 18.391], [2.442, 7.851, 21.811], [1.331, 9.548, 22.181], [8.431, 4.76, 18.412], [3.981, 0.638, 23.478], [10.185, 0.784, 19.598], [3.016, 7.431, 18.904], [9.352, 7.617, 23.382], [0.099, 6.027, 23.686], [5.671, 6.137, 19.624], [2.52, 4.389, 21.87], [8.324, 7.801, 18.248], [5.507, 1.328, 24.486], [2.232, 2.566, 18.442], [9.126, 3.186, 16.581], [8.377, 2.547, 24.186], [6.655, 5.916, 22.287], [9.706, 4.554, 19.956], [7.765, 0.458, 22.756], [8.684, 6.23, 20.543], [4.049, 4.525, 23.379], [4.949, 4.097, 19.556], [5.493, 9.379, 15.108], [5.153, 7.873, 21.571], [8.836, 9.628, 19.969], [3.206, 2.602, 23.548], [-0.115, 0.733, 21.76], [0.562, 7.732, 18.142], [6.458, 10.064, 12.469], [5.278, 6.354, 23.661], [2.459, 0.733, 21.956], [1.413, 6.052, 22.116], [7.756, 2.725, 18.171], [9.023, 2.618, 19.765], [5.738, 3.88, 24.166], [1.142, 0.714, 18.107], [1.932, 9.311, 17.958], [3.677, 2.478, 19.969], [9.856, 7.845, 19.749], [6.567, 2.395, 23.246], [2.611, 3.386, 14.67], [1.828, 10.084, 14.363], [6.165, 0.67, 17.57], [1.075, 8.935, 15.974], [8.696, 0.779, 18.092], [3.84, 1.62, 17.614], [3.335, 6.518, 12.777], [3.506, 9.587, 16.6], [2.181, 5.359, 14.339], [10.565, 0.44, 14.39], [1.064, 7.004, 15.132], [6.554, 8.471, 13.614], [3.171, 4.518, 18.535], [4.746, 6.831, 14.384], [5.09, 7.848, 12.113], [5.756, 4.886, 14.651], [6.99, 6.165, 18.083], [2.743, 6.811, 16.502], [4.545, 7.811, 16.166], [5.764, 8.256, 17.919], [0.304, 5.516, 16.479], [7.336, 6.378, 13.838], [8.295, 9.329, 14.336]]}, "notes_on_the_results": {"known_limit": "Where our DFT code holds a lanthanide's 4f shell in the core, it uses pslibrary's PAW files with an added f projector. That projector was set by agreement with VASP, so a repeat in VASP isn't wholly independent. "}, "run_times": ["melt and quench of 2 cells with the learned potential PET-MAD, 64 runs (167 atoms): 2,020 to 5,222 s each on 4 vCPUs (AMD EPYC, Intel Xeon).", "r²SCAN relaxation in our DFT code, 128 runs (167 atoms): 122 to 805 s each on 16 vCPUs (AMD EPYC, Intel Xeon).", "HSE06 single point in our DFT code, 4 runs (167 atoms): 458 to 646 s each on 16 vCPUs (AMD EPYC)."]}